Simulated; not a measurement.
{"title": "HCl breaking the Si–Si dimer bond of (*Si)₂(*SiH)SiH, on Si(100)-(2×1), with one H on each dimer atom (strained by -2%)", "sort": "cleavage of a dimer bond", "process": "chemical etching, by neutral molecules or atoms in a vacuum, with no ions, light or solvent", "equation": "(*Si)₂(*SiH)SiH + HCl(g) → (*Si)₂SiHCl + *SiH₂", "notation": "A star marks an atom that is bound to the rest of the solid, a dot a dangling bond, and (g) one molecule or atom in the gas.", "surface": "Si(100)-(2×1), with one H on each dimer atom. The slab was compressed by 2% along both directions of its plane, and its held atoms kept their heights.", "molecules": ["HCl, hydrogen chloride"], "series": [{"series": "A molecule breaks one of a surface atom's bonds (the proton's relay: none; the surface: Si(100)-(2×1), with one H on each dimer atom; the site: 1; the bond: to *SiH (a dimer bond); the atom's end groups: H; the atom's bonds to the solid: 3; the strain, in %: -2)", "what_changes": "the etchant", "here": "HCl"}, {"series": "A molecule breaks one of a surface atom's bonds (the etchant: HCl; the proton's relay: none; the surface: Si(100)-(2×1), with one H on each dimer atom; the site: 1; the atom's end groups: H; the atom's bonds to the solid: 3; the strain, in %: -2; the kind of bond: one to the solid)", "what_changes": "the bond", "here": "to *SiH (a dimer bond)"}, {"series": "A molecule breaks one of a surface atom's bonds (the etchant: HCl; the proton's relay: none; the surface: Si(100)-(2×1), with one H on each dimer atom; the site: 1; the bond: to *SiH (a dimer bond); the atom's end groups: H; the atom's bonds to the solid: 3)", "what_changes": "the strain, in %", "here": "-2"}], "method": {"slab": "The slab was cut from the bulk crystal, with 7 atomic layers and an H-capped back. The lowest 2 layers and their H are held. For this record DFT relaxed all but the 32 held atoms of the slab's 80 (Si₅₆H₂₄), in a periodic cell of 10.65 by 10.65 Å at 90° (1.14 nm²) that is 25 Å high. The cell's sides and the held atoms' places were set beforehand, with our DFT code, another plane-wave PAW code.", "dft": "Plane-wave PAW DFT in VASP 6.6.1, with a cutoff of 500 eV, a 2×2 mesh of k-points shifted from Γ by 0.5 and 0.5 of a step, Gaussian smearing of 0.01 eV and a dipole correction. Each gas is one molecule in a box, at the same cutoff. The PAW datasets are VASP's Cl_h, H_GW and Si, whose projectors are applied in real space on slabs. Structures were converged on r²SCAN+rVV10's own forces, to 0.03 eV/Å unless a doubt says otherwise, by our optimiser, in which a learned potential only chooses the next point. Each energy is then a single point from a fresh start, with its total moment held at a whole number. Where a closed shell on a slab had orbitals that polarise easily, or a narrow gap, a start with opposed moments was tried too, and a triplet if that won, if the gap was narrow or, in r²SCAN+rVV10, if one atom had filled and empty levels close together. A molecule with a small gap was tried at other total moments. Other methods began from r²SCAN+rVV10's moments, and on a slab kept an open shell's total. The lowest state is given, and that search can miss a lower one. The values in HSE06-D3(BJ), rev-vdW-DF2 and RPBE are such single points on r²SCAN+rVV10's structures, and not those methods' own minima or saddles. RPBE has no dispersion term, so can put a state that dispersion binds, as it does a large adsorbed molecule, far too high. Short launches in RPBE start each run, seed its spins, and print the charges of r²SCAN+rVV10's orbitals, which they then hold still. Their energies and forces, of which VASP can warn, aren't used. HSE06's exact exchange is on VASP's coarser grid (PRECFOCK = Fast), which by an estimate puts about 1% of such cases off by 0.02 to 0.05 eV, or over 10% of a small value.", "search": "Paths were searched with the potential PET-MAD (PET-MAD-S 1.6, learned from r²SCAN without spin), with D3(BJ) added. From 1 choice of reacting atoms it relaxed 112 poses with the bonds half made, tried to climb from 16 of them to saddles, and drove the bonds from 10 other starts, and found 18 paths, repeats included. 2 of the lowest paths were then tried in DFT. The record gives one that runs downhill from the gas if there is one, and otherwise the lowest, preferring those without side reactions. Each saddle has a negative curvature in DFT, and was followed down on both sides. A lower path, or another reaction altogether, may exist. Any barrier between the gas and the path's start wasn't searched for in DFT. Beside those counts, a second search from 36 new starts, with another learned potential, offered DFT one further path. The lowest product was also sought by a second search, from new starts.", "clusters": "A value “on a cluster” is the slab's in HSE06-D3(BJ), plus the named method's less HSE06-D3(BJ)'s on H15ClSi9, which is cut from each structure around the reacting atoms, with H on its 12 cut bonds. A gas is its own cluster. Those runs are PySCF's, all-electron and scalar-relativistic (X2C), with density fitting and no counterpoise correction. The functionals are in x2c-TZVPPall with added diffuse functions, and the VV10 and rVV10 terms are evaluated on densities that were converged without them. CCSD(T) is on restricted Hartree–Fock orbitals in x2c-TZVPPall, with a frozen core, and without the empty natural orbitals that MP2 and HSE06 hardly fill. MP2 adds those orbitals and the step to x2c-QZVPPall with diffuse functions, without extrapolating. Whatever the cluster leaves out, such as most of a molecule's binding by dispersion, stays the hybrid's. As a test of the cut, the change from r²SCAN+rVV10 to HSE06-D3(BJ) in the barrier differs by 0.01 eV between cluster and slab, or 1% of that value. In six steps of deposition, ωB97M-V's values on a cluster lay a mean 0.07 eV (6%) from its values on the whole slab in our DFT code, mostly binding more, and 0.19 eV (25%) for one adsorption.", "zero_point_terms": "They are harmonic, from the vibrations of 10 atoms at and around the reacting bonds, with all the others held. DFT's are from central differences of 0.03 Å, which soften the turning of an X–H, so that a free H₂'s or HF's reads up to about 200i cm⁻¹. "}, "known_errors": ["Where 17 saddles from the same search were set against experiments, mostly for small molecules on silicon and metals, r²SCAN+rVV10's energy from the gas was off by 0.38 eV on average (70% of their mean size), and too low in 16. Against seven measured activation energies of eliminations from silanes, halodisilanes and germanes in the gas, r²SCAN+rVV10 with zero-point terms was off by 0.18 eV on average (8%), and missed our mark on the changes between like reactions (0.28 eV off, or about 100% of their mean size). On those molecules ωB97M-V (7%) and CCSD(T) (5%) met our marks. The highest step of one atom's removal didn't predict the measured activation energies of eight whole etches of Si and SiO₂, and missed our mark. Three of those, all by halogens or their atoms, had a stage for which no path to a stable product was found, and the other five were off by 0.8 eV on average (about 80%). These checks, and any counts of repeated searches, are from calculations in our DFT code, another code. The quickest 26 of 28 steps that were searched afresh in both codes had the same sort of outcome, though in one a search found only a part of the path. Their r²SCAN+rVV10 barriers and other energies differed by a mean 0.018 eV (under 2%), and by at most 0.05 eV but for two reaction energies (0.13 and 0.28 eV), whose searches probably found different products. The other 2 weren't compared.", "In a random 44 steps with a whole barrier, a harder search from another seed moved that by a mean 0.04 eV (3%), and lowered no highest saddle by over 0.05 eV, but in two it found only a barrier 0.3 or 0.5 eV (5 or 48%) higher. Of eight with a partial or stray path, it lowered one by 1.05 eV (75% of those barriers' mean). Of 11 with no barrier, it gave a saddle in one. ", "Energies are electronic ones, extrapolated to no smearing, with no zero-point, thermal or entropy terms and no spin–orbit coupling. They hold for this slab and coverage, and the slab's size wasn't varied for this case."], "doubts": ["This is the flat monohydride, whereas a wafer that was last cleaned in HF is rougher and richer in H."], "reacting_bonds": {"mechanism_searched": "The reacting Si atom gains Cl, and the Si atom from which it parts gains H.", "site_and_mechanism": "directly", "bonds_to_form": ["Si49–Cl81", "Si52–H82"], "bonds_to_break": ["Cl81–H82", "Si49–Si52"]}, "outcome": "One saddle was found on the path.", "values": [{"quantity": "barrier", "definition": "The energy of the saddle less that of the path's start.", "eV": {"r²SCAN+rVV10": 1.35, "CCSD(T) on a cluster": 1.63, "HSE06-D3(BJ)": 1.47, "rev-vdW-DF2": 1.23, "RPBE": 1.55, "ωB97M-V on a cluster": 1.54}, "agreement": "The slab's 3 methods with dispersion span 0.24 eV, or 18% of r²SCAN+rVV10's value.", "zero_point_term_to_add_eV": {"r²SCAN+rVV10": -0.05}}, {"quantity": "saddle's energy from the gas", "definition": "The energy of the saddle less that of the reactants apart. It's negative where the saddle lies below the gas's level.", "eV": {"r²SCAN+rVV10": 1.2, "CCSD(T) on a cluster": 1.48, "HSE06-D3(BJ)": 1.29, "rev-vdW-DF2": 1.08, "RPBE": 1.62, "ωB97M-V on a cluster": 1.4}, "agreement": "The slab's 3 methods with dispersion agree on the sign, and span 0.21 eV, or 17% of r²SCAN+rVV10's value. RPBE, without dispersion, has the same sign as r²SCAN+rVV10.", "zero_point_term_to_add_eV": {"r²SCAN+rVV10": -0.02}}, {"quantity": "reverse barrier", "definition": "The energy of the saddle less that of the path's end.", "eV": {"r²SCAN+rVV10": 2.09, "CCSD(T) on a cluster": 2.38, "HSE06-D3(BJ)": 2.17, "rev-vdW-DF2": 1.92, "RPBE": 1.97, "ωB97M-V on a cluster": 2.37}, "agreement": "The slab's 3 methods with dispersion span 0.25 eV, or 12% of r²SCAN+rVV10's value.", "zero_point_term_to_add_eV": {"r²SCAN+rVV10": -0.09}}, {"quantity": "largest rise", "definition": "Each method's own largest rise from one state to a later one, between the reactants and the products, among the states that it calculated. In r²SCAN+rVV10 it's from the path's start to the saddle.", "eV": {"r²SCAN+rVV10": 1.35, "CCSD(T) on a cluster": 1.63, "HSE06-D3(BJ)": 1.47, "rev-vdW-DF2": 1.23, "RPBE": 1.62, "ωB97M-V on a cluster": 1.54}, "agreement": "The slab's 3 methods with dispersion span 0.24 eV, or 18% of r²SCAN+rVV10's value.", "zero_point_term_to_add_eV": {"r²SCAN+rVV10": -0.05}}, {"quantity": "adsorption energy", "definition": "The energy of the path's start less that of the reactants apart. It's negative where the gas binds, before it reacts. Only places near the reacting sites were searched.", "eV": {"r²SCAN+rVV10": -0.15, "CCSD(T) on a cluster": -0.15, "HSE06-D3(BJ)": -0.18, "rev-vdW-DF2": -0.15, "RPBE": 0.07, "ωB97M-V on a cluster": -0.15}, "agreement": "The slab's 3 methods with dispersion agree on the sign, and span 0.03 eV, or 20% of r²SCAN+rVV10's value. RPBE, without dispersion, has the opposite sign to r²SCAN+rVV10.", "zero_point_term_to_add_eV": {"r²SCAN+rVV10": 0.02}}, {"quantity": "reaction energy", "definition": "The energy of the path's end less that of the reactants apart. It's negative where the step releases energy. The product is the minimum in which this path ends, and may not be the lowest.", "eV": {"r²SCAN+rVV10": -0.89, "CCSD(T) on a cluster": -0.9, "HSE06-D3(BJ)": -0.88, "rev-vdW-DF2": -0.85, "RPBE": -0.35, "ωB97M-V on a cluster": -0.97}, "agreement": "The slab's 3 methods with dispersion agree on the sign, and span 0.04 eV, or 4% of r²SCAN+rVV10's value. RPBE, without dispersion, has the same sign as r²SCAN+rVV10.", "zero_point_term_to_add_eV": {"r²SCAN+rVV10": 0.07}}], "rate_constants": {"about": "log₁₀ of rates in s⁻¹ over one saddle at one site, by harmonic transition-state theory. Each takes its method's energies, and r²SCAN+rVV10's quantum vibrations of the atoms that the zero-point terms cover, with those under 50 cm⁻¹ raised to that. The spread is that of the methods with dispersion. It isn't the whole error, since tunnelling, other paths, anharmonic motion and the other atoms' entropy are left out. None is given where a barrier is too low for the theory, or from a molecule that the method binds by under 3kT. They haven't been checked against measurements, and aren't rates of growth or etching.", "tables": [{"of": "From the gas over the saddle. It's for a free site and an ideal gas at 1 Torr, and holds while adsorbed molecules mostly desorb again. None is given where they would mostly fill the site.", "rates": [{"celsius": 25, "log10_per_second": {"r²SCAN+rVV10": -16.9, "CCSD(T) on a cluster": -21.7, "HSE06-D3(BJ)": -18.4, "rev-vdW-DF2": -14.8, "RPBE": -24.0, "ωB97M-V on a cluster": -20.2}, "spread_in_decades": 6.9}, {"celsius": 250, "log10_per_second": {"r²SCAN+rVV10": -8.3, "CCSD(T) on a cluster": -11.0, "HSE06-D3(BJ)": -9.1, "rev-vdW-DF2": -7.1, "RPBE": -12.3, "ωB97M-V on a cluster": -10.2}, "spread_in_decades": 3.9}, {"celsius": 600, "log10_per_second": {"r²SCAN+rVV10": -3.5, "CCSD(T) on a cluster": -5.2, "HSE06-D3(BJ)": -4.1, "rev-vdW-DF2": -2.8, "RPBE": -6.0, "ωB97M-V on a cluster": -4.7}, "spread_in_decades": 2.4}]}, {"of": "From the path's start over the saddle. The molecule can desorb instead, so this doesn't rank gases by how readily they react.", "rates": [{"celsius": 25, "log10_per_second": {"r²SCAN+rVV10": -10.3, "CCSD(T) on a cluster": -15.1, "HSE06-D3(BJ)": -12.3, "rev-vdW-DF2": -8.3, "RPBE": null, "ωB97M-V on a cluster": -13.6}, "spread_in_decades": 6.8}, {"celsius": 250, "log10_per_second": {"r²SCAN+rVV10": null, "CCSD(T) on a cluster": null, "HSE06-D3(BJ)": -2.1, "rev-vdW-DF2": null, "RPBE": null, "ωB97M-V on a cluster": null}}]}, {"of": "Backwards from the path's end over the saddle.", "rates": [{"celsius": 25, "log10_per_second": {"r²SCAN+rVV10": -21.3, "CCSD(T) on a cluster": -26.3, "HSE06-D3(BJ)": -22.7, "rev-vdW-DF2": -18.5, "RPBE": -19.3, "ωB97M-V on a cluster": -26.1}, "spread_in_decades": 7.8}, {"celsius": 250, "log10_per_second": {"r²SCAN+rVV10": -6.6, "CCSD(T) on a cluster": -9.5, "HSE06-D3(BJ)": -7.4, "rev-vdW-DF2": -5.0, "RPBE": -5.4, "ωB97M-V on a cluster": -9.3}, "spread_in_decades": 4.5}, {"celsius": 600, "log10_per_second": {"r²SCAN+rVV10": 1.3, "CCSD(T) on a cluster": -0.5, "HSE06-D3(BJ)": 0.8, "rev-vdW-DF2": 2.2, "RPBE": 2.0, "ωB97M-V on a cluster": -0.4}, "spread_in_decades": 2.7}]}]}, "notes": ["A separate search over sites and conformers found no product of this equation alone that lies more than 0.05 eV below this path's."], "states": {"about": "All of these are r²SCAN+rVV10's, unless a key names another method. An atom's number is its place in the cell, and a bonded neighbour is any atom within about 1.3 times the sum of the covalent radii, which at a saddle can be a mere contact. Energies count from the surface before the step, with any arriving gas far away. An imaginary wavenumber is from DFT's curvature along a direction that the optimiser's model gave, so its size is roughly a lower limit. Stiff vibrations are the harmonic ones above 1300 cm⁻¹, of the atoms around the reacting bonds alone. A slab's gap and edges are those of the whole thin slab at its k-points, surface states and underside included, so they aren't the material's own. Those points omit Γ, so they can overstate even the slab's gap, and serve only to compare states. Where a molecule has no bound empty level, its LUMO is a state of its box. The dipole is the whole cell's, and is positive where its positive end is on top. Bader's charges are left out where their basins were doubtful, and on a slab with covalent bonds between like atoms, where their signs can mislead. Hirshfeld's are on another scale, and are usually several times smaller. ", "in_order": [{"state": "the surface before the step", "is": "a minimum", "lengths_Å": {"Si49–Si52": 2.4}, "stiff_vibrations_per_cm": [2156, 2163], "bonded_neighbours_Å": {"Si49": "H73 1.49, Si48 2.33, Si41 2.33, Si52 2.40", "Si52": "H76 1.49, Si44 2.33, Si43 2.33, Si49 2.40"}, "hirshfeld_charges_e": {"Si49": 0.07, "Si52": 0.07}, "gap_eV": {"r²SCAN+rVV10": 1.65, "HSE06-D3(BJ)": 2.11}, "band_edges_from_the_vacuum_eV": {"r²SCAN+rVV10": {"highest_filled": -5.05, "lowest_empty": -3.39}, "HSE06-D3(BJ)": {"highest_filled": -5.29, "lowest_empty": -3.18}}, "dipole_e_Å": 0.04}, {"state": "the arriving gas", "is": "a molecule of HCl", "lengths_Å": {"Cl81–H82": 1.28}, "stiff_vibrations_per_cm": [2979], "bonded_neighbours_Å": {"Cl81": "H82 1.28", "H82": "Cl81 1.28"}, "hirshfeld_charges_e": {"Cl81": -0.11, "H82": 0.11}, "homo_lumo_gap_eV": {"r²SCAN+rVV10": 7.79, "HSE06-D3(BJ)": 8.3}}, {"state": "the path's start", "is": "a minimum", "energy_eV": -0.15, "lengths_Å": {"Si49–Cl81": 4.1, "Si52–H82": 3.59, "Cl81–H82": 1.28, "Si49–Si52": 2.4}, "stiff_vibrations_per_cm": [2099, 2172, 2867], "bonded_neighbours_Å": {"Si49": "H73 1.50, Si48 2.33, Si41 2.33, Si52 2.40", "Si52": "H76 1.49, Si43 2.33, Si44 2.34, Si49 2.40", "Cl81": "H82 1.28", "H82": "Cl81 1.28"}, "hirshfeld_charges_e": {"Si49": 0.07, "Si52": 0.07, "Cl81": -0.08, "H82": 0.09}, "gap_eV": {"r²SCAN+rVV10": 1.65, "HSE06-D3(BJ)": 2.11}, "dipole_e_Å": -0.1}, {"state": "the saddle", "is": "a saddle", "energy_eV": 1.2, "lengths_Å": {"Si49–Cl81": 3.16, "Si52–H82": 1.7, "Cl81–H82": 1.94, "Si49–Si52": 2.89}, "angles_deg": {"H82–Cl81–Si49": 28, "Si52–Si49–Cl81": 63, "Cl81–H82–Si52": 120, "Si49–Si52–H82": 32}, "imaginary_wavenumber_per_cm": 588, "stiff_vibrations_per_cm": [1553, 2209, 2209], "bonded_neighbours_Å": {"Si49": "H73 1.48, H82 1.70, Si48 2.33, Si41 2.33, Si52 2.89", "Si52": "H76 1.48, H82 1.70, Si43 2.32, Si44 2.33, Si49 2.89", "Cl81": "none", "H82": "Si49 1.70, Si52 1.70"}, "hirshfeld_charges_e": {"Si49": 0.16, "Si52": 0.16, "Cl81": -0.26, "H82": -0.04}, "gap_eV": {"r²SCAN+rVV10": 1.57, "HSE06-D3(BJ)": 2.04}, "dipole_e_Å": -0.45}, {"state": "the path's end", "is": "a minimum", "energy_eV": -0.89, "lengths_Å": {"Si49–Cl81": 2.07, "Si52–H82": 1.48, "Cl81–H82": 2.64, "Si49–Si52": 4.25}, "stiff_vibrations_per_cm": [2171, 2176, 2231], "bonded_neighbours_Å": {"Si49": "H73 1.49, Cl81 2.07, Si48 2.33, Si41 2.33", "Si52": "H82 1.48, H76 1.49, Si44 2.33, Si43 2.33", "Cl81": "Si49 2.07", "H82": "Si52 1.48"}, "hirshfeld_charges_e": {"Si49": 0.15, "Si52": 0.12, "Cl81": -0.09, "H82": -0.08}, "gap_eV": {"r²SCAN+rVV10": 1.65, "HSE06-D3(BJ)": 2.1}, "dipole_e_Å": -0.08}]}, "structures": {"about": "Positions in Å of the reacting groups and the atoms that hold them, with the vacuum along +z. The minima and saddles are r²SCAN+rVV10's. The slab is periodic in its plane, so two bonded atoms may be printed a cell apart.", "the path's start": "Si41 4.07 6.60 13.80; Si43 3.92 1.40 13.80; Si44 6.59 4.07 13.81; Si48 1.39 3.92 13.79; Si49 3.15 4.84 15.03; Si52 4.84 3.14 15.05; H73 2.73 5.24 16.41; H76 5.22 2.73 16.43; Cl81 5.25 5.38 18.50; H82 4.20 5.39 17.76", "the saddle": "Si41 4.09 6.63 13.86; Si43 3.89 1.38 13.75; Si44 6.63 4.09 13.86; Si48 1.38 3.89 13.75; Si49 2.95 4.99 15.06; Si52 4.99 2.95 15.06; H73 2.36 5.36 16.37; H76 5.36 2.37 16.37; Cl81 5.25 5.26 17.20; H82 4.26 4.26 15.86", "the path's end": "Si41 4.05 6.63 13.81; Si43 3.96 1.36 13.80; Si44 6.64 4.03 13.80; Si48 1.36 3.94 13.81; Si49 2.42 5.57 15.10; Si52 5.43 2.56 15.15; H73 1.38 6.61 15.32; H76 6.39 1.60 15.76; Cl81 2.95 5.05 17.03; H82 4.73 3.26 16.25"}, "run_times": ["search for the step's paths with the learned potential PET-MAD and D3(BJ) (82 atoms): 1,931 s on 16 vCPUs (AMD EPYC).", "starts for a second search with the learned potential PET-MAD and D3(BJ) (82 atoms): 251 s on 8 vCPUs (AMD EPYC).", "searches for saddles and their ends with a learned potential, and not DFT (82 atoms): 76 s on one shared H100.", "single points on a second search's paths with the learned potential PET-MAD and D3(BJ) (82 atoms): 19 s on 4 vCPUs (Intel Xeon).", "search for the lowest product with the learned potential PET-MAD and D3(BJ) (82 atoms): 233 s on 16 vCPUs (AMD EPYC).", "first guesses at the step's saddles with the learned potential PET-MAD and D3(BJ) (82 atoms): 335 s on 16 vCPUs (AMD EPYC).", "relaxations with a learned potential, and not DFT (82 atoms): 27 s on one shared H100.", "checks of the proposed structures with the learned potential PET-MAD and D3(BJ) (82 atoms): 23 s on 8 vCPUs (AMD EPYC).", "single points of a molecule or a capped cluster in HSE06-D3(BJ), ωB97M-V, r²SCAN+rVV10, in a triple-zeta basis, in PySCF, 2 runs (2 to 23 atoms): 6 to 258 s each on 8 vCPUs (AMD EPYC).", "CCSD(T) of a molecule or a capped cluster in a triple-zeta basis, with MP2 in a quadruple-zeta one, in PySCF, 4 runs (23 to 25 atoms): 686 to 2,773 s each on 16 vCPUs (AMD EPYC).", "CCSD(T) of a molecule or a capped cluster in a triple-zeta basis, with MP2 in a quadruple-zeta one, in PySCF (2 atoms): 8 s on 8 vCPUs (AMD EPYC).", "single points of a molecule or a capped cluster in HSE06-D3(BJ), ωB97M-V, r²SCAN+rVV10, in a triple-zeta basis, in PySCF, 3 runs (25 atoms): 195 to 263 s each on 16 vCPUs (AMD EPYC)."]}